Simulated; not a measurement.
{"fragment": "SiI3N(CH3)2", "formula": "SiC2H6NI3", "face": "C54-TiSi₂(111)", "about": "Part of a network of reactions for the thermal atomic layer deposition of TiSi2 on itself. The slab was cut from the crystal at rev-vdW-DF2's lattice (a = 4.805, b = 8.267, c = 8.541 Å), and is 6.9 Å thick, with its lowest 42% of atoms held and Si outermost. In rev-vdW-DF2 it had the lowest surface energy of 26 endings of 9 low-index faces that aren't polar, each in its smallest cell, at chemical potentials midway between those of the film's equilibria with its two neighbouring solids. In rev-vdW-DF2's tests of this slab with Cl, CO and an adatom, a finer k-mesh than the energies' moved an energy of adsorption by up to 0.01 eV (1.1%), a wider cell (where the site was the same) by 0.006 eV (0.5%), and more held layers by 0.04 eV (3.5%), where the percentages are of those energies' mean size. The film is taken to be this form of the crystal, though it may grow in another, or be amorphous.", "method": "Plane-wave PAW DFT. rev-vdW-DF2 made the structures and vibrations, from starts that learned potentials proposed, and r²SCAN+rVV10, optB88-vdW and RPBE are single points on those structures. optB88-vdW is close kin to rev-vdW-DF2, so their agreement shows little, and RPBE has no dispersion, so it binds large fragments too weakly. A star marks what is adsorbed. Each fragment is alone in its cell on a clean face, where a film that grows is crowded and rough. Energies are electronic, with no zero-point energy unless they say so. The slab is Ti24Si48, with its lowest 30 atoms held, in a cell of 1.36 nm² by 25 Å, with a dipole correction. Its k-mesh is 2×2 shifted for structures and 3×3 for energies, which are extrapolated from a Gaussian smearing of 0.2 eV. Each energy had a search for lower electronic states. rev-vdW-DF2's also tested for a magnet, and the other methods have spin only where it found one. Free molecules and solids were relaxed in rev-vdW-DF2 too, in cells and meshes of their own, and each method has one cutoff for them and the slab. Atoms count as bonded within 1.22 times the sum of their covalent radii plus 0.1 Å, and hollows of different stacking aren't told apart. Wavenumbers are with the slab held still, so by the reduced mass the stretch of a bond to one of its atoms is too low, by up to about half where that atom is much the lighter.", "search": "The learned potential PET-MAD relaxed 112 starts, which were made by bringing the free molecule down onto the face, so a form that lies behind a barrier isn't among them. It then tried 96 changes to the lowest. Another learned potential relaxed 144 more starts. DFT relaxed 5 of the proposed structures.", "known_errors": ["Against 9 binding energies of H, O and small molecules on Ru, Rh and Ir, derived from measurements, the mean absolute error was 0.33 eV (29% of the mean size) in rev-vdW-DF2, 0.49 (43%) in r²SCAN+rVV10, 0.33 (29%) in optB88-vdW and 0.29 (25%) in RPBE. In rev-vdW-DF2, all of them were too strong. RPBE's error is mostly that of NH₃ and two alkanes, which it binds too weakly or not at all. In rev-vdW-DF2, 7 differences between them of over 0.2 eV (0.61 on average) were 25% off, and 100% had the right sign. So rev-vdW-DF2 missed our pass mark (0.2 eV and 25%, with differences under 50% off and 85% right in sign). Trends between faces are barely tested. No measured case had a halogen, a precursor or a large ligand, or was on Mo or a compound.", "A random 75 early fragments were searched again, about three times as hard and from another seed. In rev-vdW-DF2 that found a state over 0.1 eV lower (3% of a mean formation energy) in 6 of them, by at most 0.8 eV. The larger ones among them had had about 50 to 65 starts on PET-MAD, where later ones have 112."], "adsorption_energy_eV": {"reaction": "SiI3N(CH3)2(g) → SiI3N(CH3)2*", "rev-vdW-DF2": -0.92, "r²SCAN+rVV10": -0.89, "optB88-vdW": -1.01, "RPBE": 0.43, "range": "1.44 eV, 177% of their mean size (0.12 eV without RPBE)", "signs": "differ, but only by RPBE's"}, "formation_energy_eV": {"reaction": "2 CH4(g) + NH3(g) + SiH4(g) + 3 HI(g) → SiI3N(CH3)2* + 6 H2(g)", "rev-vdW-DF2": -1.58, "r²SCAN+rVV10": -1.42, "optB88-vdW": -1.77, "RPBE": 0.64, "range": "2.41 eV, 178% of their mean size (0.35 eV without RPBE)", "signs": "differ, but only by RPBE's"}, "desorption": {"about": "Whole, by detailed balance with an ideal gas, assuming that every collision sticks with no barrier, on 15 sites a nm². It may react sooner. The adsorbate's atoms vibrate harmonically on a rigid slab, with imaginary modes and those under 50 cm⁻¹ raised to that, which understates the entropy of what is loosely bound.", "°C": [200, 300, 400], "rev-vdW-DF2_zero_point_change_on_adsorbing_eV": 0.01, "free_energy_of_adsorption_at_10_Pa_eV": {"rev-vdW-DF2": [0.56, 0.85, 1.14], "r²SCAN+rVV10": [0.58, 0.87, 1.16], "optB88-vdW": [0.46, 0.75, 1.05]}, "log10_rate_constant_per_s": {"rev-vdW-DF2": [9.5, 11.0, 12.0], "r²SCAN+rVV10": [9.7, 11.2, 12.2], "optB88-vdW": [8.5, 10.2, 11.3], "range": [1.2, 1.0, 0.9]}, "unbound_at_this_structure_or_too_weakly_bound_for_a_rate_in": ["RPBE"]}, "in_rev-vdW-DF2": {"bonded": "I to 1 Ti", "bonds_to_the_slab_Å": {"I13–Ti(s)": [3.13]}, "own_bonds_Å": {"C1–N5": 1.47, "N5–C6": 1.47, "N5–Si10": 1.73, "Si10–I11": 2.45, "Si10–I12": 2.48, "Si10–I13": 2.52}, "bader_charge_e": -0.01, "bader_charges_e": {"C1": 0.32, "N5": -1.45, "C6": 0.31, "Si10": 1.96, "I11": -0.44, "I12": -0.44, "I13": -0.38}, "work_function_eV": {"clean": 4.68, "with_it": 4.25}, "d_band_centre_of_the_bonded_atoms_when_clean_eV": 1.13, "largest_move_of_a_slab_atom_Å": 0.15, "wavenumbers_cm-1": "16 18 23 29 39 41 66 77 95 105 121 125 180 212 216 257 293 381 387 425 656 945 1040 1074 1119 1125 1244 1392 1416 1419 1433 1436 1456 2897 2900 2947 2951 3011 3026", "poses_and_their_eV_above_it_on_the_structures_mesh": [["I to 1 Ti", 0.0], ["I to 1 Ti", 0.07], ["no bond to the slab", 0.1]], "structure_Å": "C1 0.00 0.00 3.00; H2 -0.27 -0.39 4.00; H3 -0.33 -0.73 2.24; H4 -0.53 0.95 2.82; N5 1.45 0.18 2.87; C6 2.17 -1.09 3.01; H7 1.81 -1.79 2.23; H8 2.01 -1.54 4.00; H9 3.25 -0.95 2.86; Si10 2.23 1.61 3.44; I11 0.86 3.59 2.97; I12 2.86 1.46 5.83; I13 4.36 1.83 2.11; Ti(s) 3.55 2.27 -0.89"}, "run_times": ["a search for a fragment's poses with the learned potential PET-MAD (85 atoms): 881 s on 16 vCPUs (AMD EPYC).", "relaxations with a learned potential, and not DFT (85 atoms): 19 s on one shared H100.", "rev-vdW-DF2 relaxation of a slab, 6 runs (72 to 85 atoms): 25 to 370 s each on 16 vCPUs (AMD EPYC).", "rev-vdW-DF2 single point on a slab, with a search for lower electronic states, 3 runs (72 to 85 atoms): 14 to 272 s each on 16 vCPUs (AMD EPYC).", "r²SCAN+rVV10 single point on a slab, with a search for lower electronic states, 2 runs (72 to 85 atoms): 85 to 161 s each on 16 vCPUs (AMD EPYC).", "optB88-vdW single point on a slab, with a search for lower electronic states, 2 runs (72 to 85 atoms): 27 to 73 s each on 16 vCPUs (AMD EPYC).", "RPBE single point on a slab, with a search for lower electronic states, 2 runs (72 to 85 atoms): 19 to 45 s each on 16 vCPUs (AMD EPYC).", "rev-vdW-DF2 force constants of an adsorbate by finite differences in the DFT code, 3 runs (85 atoms): 459 to 623 s each on 16 vCPUs (AMD EPYC)."]}